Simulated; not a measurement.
{"formula": "Cu2PuBr8", "space_group": "C2/m", "property": "one free layer's structure and bands, and the energy to peel it off the crystal", "method": {"name": "r²SCAN+rVV10, with HSE06 for the gap that is marked so", "program": "dft", "known_error": "Layers with moments or a Hubbard U are all but untested against measurement, and in our tests of r²SCAN+rVV10 on others its exfoliation energies lay within the wide scatter of measurements for three crystals and 35% under the one measurement for a fourth, the gaps of 11 monolayers were on average a fifth narrower than tunnelling spectra give on a substrate (which itself narrows them), and the ionisation energies of three dichalcogenides were within 0.15 eV of the usual values on a substrate, so that with the narrow gaps their affinities came out 0.4 to 0.6 eV too large, while wide-gap BN's ionisation energy was 1.5 eV too small. Those tests were all without HSE06."}, "notes": ["Here k is in the reciprocal vectors of the layer's cell.", "The f electrons may fill other orbitals in each run in HSE06 or with spin–orbit coupling, which isn't checked, so those gaps are less sure.", "The layer's other figures leave out spin–orbit coupling.", "The free layer keeps the order of spins that it has within the crystal, and no other was tried.", "The shortest contact between the crystal's layers is Br–Br.", "The layer was relaxed with about 14 Å of vacuum between its images, keeping its symmetry, and wasn't tested for distortions or unstable vibrations. Its cell is converged to about 0.3% by its stress, with any steps made between relaxations in fixed cells.", "The space group and the ground state are the bulk crystal's, as are the sizes of the errors in the later notes, though their warnings about the method hold for the layer too.", "The remaining notes are on the crystal's structure and ground state.", "r²SCAN binds monovalent Cu in halides too weakly against divalent Cu and the metal, by 0.3 to 0.5 eV for each Cu atom in our tests against measurement. So it makes the real CuCl, CuBr and CuI unstable, and halides with less Cu too stable.", "A partly filled 5f shell has several states in r²SCAN, and a calculation can end in one that is up to 0.1 eV per atom above the lowest, with another gap and another ranking of the magnetic orders.", "r²SCAN puts the filled 5f levels of plutonium too high and the empty ones too low, so the real gap may be much wider than r²SCAN's, as it was by 1.5 to 2 eV in our tests of three dioxides.", "r²SCAN+rVV10 can choose the wrong magnetic order, or give one to a crystal that really has none."], "caution": "Some of these results are doubtful; see the notes after them.", "values": {"exfoliation_energy_meV_per_Å2": 10.6, "exfoliation_energy_meV_per_atom": 64, "layer_band_gap_eV": 0.38, "layer_gap_is_direct": null, "layer_least_direct_gap_within_one_spin_eV": 0.45, "layer_least_direct_gap_at": "a point near k = (0.25, 0.25)", "layer_band_gap_hse06_eV": 1.5, "layer_band_gap_with_spin_orbit_eV": 0.53, "layer_ionisation_energy_eV": 6.58, "layer_electron_affinity_eV": 6.19, "layer_magnetic_order": "ferromagnetic", "layer_net_moment_μB_per_formula_unit": 4.0, "layer_thickness_between_outermost_nuclei_Å": 3.95, "layer_strain_when_freed_percent": {"least": -2.4, "greatest": 1.2}, "layer_spacing_in_the_crystal_Å": 5.17, "shortest_contact_between_layers_Å": 3.79}, "structure": {"free_layer": {"layer_group_in_its_standard_setting": "p112/m", "cell": {"a": 6.363, "b": 10.634, "gamma": 104.01}, "columns": ["element", "x", "y", "height_Å", "moment_within_its_sphere_μB"], "atoms": [["Cu", 0.3316, 0.8079, 0.0, -0.08], ["Cu", 0.6684, 0.1921, 0.0, -0.08], ["Pu", 0.0, 0.0, 0.0, 4.13], ["Br", 0.2114, 0.8966, -1.974, -0.04], ["Br", 0.7886, 0.1033, -1.974, -0.04], ["Br", 0.1825, 0.5739, 0.0, 0.01], ["Br", 0.3222, 0.2353, 0.0, -0.03], ["Br", 0.6778, 0.7647, 0.0, -0.03], ["Br", 0.8175, 0.4261, 0.0, 0.01], ["Br", 0.2114, 0.8966, 1.974, -0.04], ["Br", 0.7886, 0.1033, 1.974, -0.04]], "relaxed_in": "r²SCAN+rVV10"}, "bulk_crystal": {"cell": {"a": 10.897, "b": 10.337, "c": 6.305, "beta": 104.54}, "sites": [["Cu", "4i", 0.1936, 0, 0.6616], ["Pu", "2a", 0, 0, 0], ["Br", "4i", 0.2371, 0, 0.3151], ["Br", "4i", 0.4207, 0, 0.8185], ["Br", "8j", 0.1035, 0.1877, 0.786]], "relaxed_in": "r²SCAN+rVV10", "starting_structure": "a calculated one from the Alexandria database"}}, "ground_state": {"method": "r²SCAN+rVV10", "program": "dft", "energy_above_hull_meV_per_atom": 94, "magnetic_order": "ferromagnetic", "kind_of_order_is_decided_in_this_method": false}, "notes_on_the_results": {"notes": ["The layer's gap comes out indirect, with its valence top at k = (0, 0.5) and its conduction bottom at k = (0.5, 0), but by under 0.1 eV, too little for the method to settle.", "In HSE06, by the DFT code, at the same positions and without spin–orbit coupling, the layer's gap is 1.50 eV. That is from a start with the d or f orbitals filled another way, which ends 1 meV per atom below the usual start, with no atom moved. The crystal's gap in HSE06 is 1.33 eV.", "In the DFT code's r²SCAN+rVV10, the layer's gap is 0.53 eV with spin–orbit coupling and 0.38 eV without. The gaps alone don't show whether it has inverted the bands. The run with the coupling was started with the spins along the layer's normal.", "The layer keeps about the crystal's gap, which suggests that its f electrons fill the same orbitals. If they don't, the exfoliation energy may be far off.", "The remaining notes are on the crystal's structure and ground state.", "The ground state's moments on plutonium are the spins alone, without the orbital moments that spin–orbit coupling brings. The real moments on plutonium, and their order, may be quite different, or they may vanish.", "The magnetic order is undecided, since the lowest states are too close to rank with confidence."]}, "run_times": {"this_property": ["r²SCAN+rVV10 single point, 8 runs (11 atoms, spin-polarised): from 35 s (15 k-points, cell with vacuum) to 6.2 min (105 k-points) on 16 vCPUs, summing to 20 min.", "r²SCAN+rVV10 relaxation in a fixed cell, 6 runs (11 atoms, 15 k-points, spin-polarised, cell with vacuum): from 2.8 min (5 steps) to 4.1 min (6 steps) on 16 vCPUs, summing to 20 min.", "r²SCAN+rVV10 single point with band energies, 5 runs (11 atoms, spin-polarised, cell with vacuum): from 42 s (15 k-points, bands at 33 k-points) to 84 s (12 k-points, bands at 19 k-points) on 16 vCPUs, summing to 4.6 min.", "HSE06 single point with band energies, 2 runs (11 atoms, 6 k-points, bands at 4 k-points, spin-polarised, cell with vacuum): 9.6 to 10 min each on 32 vCPUs (AMD EPYC).", "HSE06 single point with band energies, 2 runs (11 atoms, 24 k-points, bands at 4 k-points, spin-polarised): 5.4 to 5.7 min each on 16 vCPUs (AMD EPYC).", "PBEsol+U single point, 5 runs (11 atoms, spin-polarised): from 9 s to 1.9 min (both of those: 8 k-points) on 4 vCPUs, summing to 3.7 min.", "PBEsol+U search for the lowest filling of the orbitals, 2 runs (11 atoms, spin-polarised, light settings): 1.7 min (4 k-points, cell with vacuum) and 1.8 min (8 k-points) on 4 vCPUs.", "r²SCAN+rVV10+SOC single point with band energies, 2 runs (11 atoms, 12 k-points, cell with vacuum): 6.1 min (bands at 19 k-points) and 9.1 min (with a search for the band edges over many further k-points) on 16 vCPUs (Intel Xeon).", "Together these used 30 vCPU-hours."]}}